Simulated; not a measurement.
{"property": "how strain changes a point defect's energies", "host": "bcc Mo", "formula": "Mo", "defect": "P on a site of Mo", "symbol": "P_Mo", "method": "Plane-wave PAW DFT, in a supercell of 128 sites with 6×6×6 k-points, Methfessel–Paxton smearing of 0.2 eV and the defect's own symmetry, at 0 K and without vibrations, dispersion or spin–orbit coupling. It started on that site and was rattled and relaxed, and no other site was searched. PBEsol relaxed the atoms to 0.005 eV/Å without strain, and to 0.01 at each strain of the series. r²SCAN and RPBE each moved the atoms again, without strain. Each method has its own lattice and elastic constants, and its cutoff's middle is 390 eV in PBEsol, 450 eV in r²SCAN and 390 eV in RPBE. Each relaxed cell was searched for lower electronic states of that symmetry. A strained one starts from the unstrained structure and magnetic order, so another form may come lower under strain. Dipoles come from the stress less the perfect supercell's, averaged over the defect's own symmetry.", "known_error": "On about 4×4×4 k-points the main method (PBEsol, or RPBE in Fe, Co and Ni) missed 63 measured volumes of solutes and vacancies in elemental metals by just over 25% of their mean size on average, with every clear sign right, which narrowly fails a mark that was set beforehand. It was worst in iron and for both vacancies that were checked, whose contractions came out about twice the measured ones. No compound was checked. The series' departures from straight lines depend on the k-mesh, and are unsure.", "definitions": "Strain and stress are positive in tension. The conventional cell's a lies along x and its b in the plane of x and y, and tensors are listed as xx, yy, zz, yz, xz and xy. The elastic dipole is minus the formation energy's slope in the strain, with the atoms' chemical potentials fixed. The relaxation volume is that energy's slope in the pressure, where 1 Å³ is 6.24 meV/GPa. It's the crystal's change of volume at a fixed number of sites. An atom's listed neighbours are only its nearest, and may leave out bonds that are over about a tenth longer. Under biaxial strain the crystal is a film on the named plane with a free face, and under uniaxial stress a bar along the named direction with free sides, both by linear elasticity.", "notes": [], "host_crystal": {"space_group": "Im-3m", "a_b_c_Å": {"PBEsol": [3.13, 3.13, 3.13], "r²SCAN": [3.151, 3.151, 3.151], "RPBE": [3.175, 3.175, 3.175]}, "volume_per_atom_Å3": {"PBEsol": 15.33, "r²SCAN": 15.64, "RPBE": 16.0}, "bulk_modulus_GPa": {"PBEsol": 280, "r²SCAN": 272, "RPBE": 249}, "elastic_constants_in_PBEsol_GPa": {"C11": 498, "C12": 171, "C44": 106}}, "structure_in_PBEsol": {"point_group_within_0.04_Å": "m-3m", "in_words": "One P has 8 Mo at 2.69 Å, and lies on a site of Mo, which in the perfect crystal has 8 neighbours at a mean 2.71 Å.", "nearest_atoms_Å": ["P 0.00 0.00 0.00", "Mo 1.56 1.56 -1.56", "Mo -1.56 -1.56 1.56", "Mo -1.56 -1.56 -1.56", "Mo -1.56 1.56 -1.56", "Mo 1.56 1.56 1.56", "Mo 1.56 -1.56 -1.56", "Mo 1.56 -1.56 1.56", "Mo -1.56 1.56 1.56"]}, "Bader_charges_and_volumes_in_PBEsol": "P -0.87 e and 15.9 Å³", "elastic_dipole_eV": {"PBEsol": [-7.8, -7.8, -7.8, 0.0, 0.0, 0.0], "r²SCAN": [-7.7, -7.7, -7.7, 0.0, 0.0, 0.0], "RPBE": [-6.9, -6.9, -6.9, 0.0, 0.0, 0.0]}, "relaxation_volume_Å3": {"PBEsol": -4.5, "r²SCAN": -4.6, "RPBE": -4.5}, "slopes_of_the_formation_energy": {"meV_per_%_of_biaxial_strain": {"(1 1 0)": {"PBEsol": 85, "r²SCAN": 86, "RPBE": 77}}, "meV_per_%_of_strain_under_uniaxial_stress": {"[1 0 0]": {"PBEsol": 38, "r²SCAN": 39, "RPBE": 35}}}, "agreement_of_the_methods": "Each of the defect's volumes and slopes has 3 methods. Of the 3 that aren't close to zero, they agree on every sign, and their range is a median 11% of the largest size.", "series_in_PBEsol": {"hydrostatic_pressure": {"volume_change_%": [-1.5, 0.0, 1.5], "pressure_GPa": [4.34, 0.0, -4.06], "defect": {"change_in_formation_energy_meV": [-122, 0, 112], "mean_distance_from_P_to_its_8_nearest_Mo_Å": [2.678, 2.694, 2.71]}}, "biaxial_strain_on_(1 1 0)": {"strain_%": [-2.0, -1.0, 0.0, 1.0, 2.0], "stress_GPa": [-10.17, -4.84, 0.0, 4.36, 8.28], "volume_change_per_unit_strain": 1.09, "defect": {"change_in_formation_energy_meV": [-221, -98, 0, 74, 121], "mean_distance_from_P_to_its_8_nearest_Mo_Å": [2.67, 2.682, 2.694, 2.705, 2.716]}}, "uniaxial_stress_along_[1 0 0]": {"strain_%": [-1.0, 0.0, 1.0], "stress_GPa": [-4.2, 0.0, 4.0], "volume_change_per_unit_strain": 0.49, "defect": {"change_in_formation_energy_meV": [-47, 0, 30], "mean_distance_from_P_to_its_8_nearest_Mo_Å": [2.689, 2.694, 2.699]}}}, "run_times": ["PBEsol relaxation, in the DFT code (128 atoms): 50 s on 32 vCPUs (AMD EPYC).", "PBEsol relaxation and search for lower states of the perfect supercell, in the DFT code (128 atoms): 113 s on 32 vCPUs (AMD EPYC).", "PBEsol relaxation and search for lower states, in the DFT code (128 atoms): 760 s on 32 vCPUs (AMD EPYC).", "PBEsol relaxations and searches for lower states under strain of the perfect supercell, in the DFT code, 3 runs (128 atoms): 189 to 1,262 s each on 32 vCPUs (AMD EPYC).", "PBEsol relaxations and searches for lower states under strain, in the DFT code, 3 runs (128 atoms): 1,096 to 3,332 s each on 32 vCPUs (AMD EPYC).", "r²SCAN relaxation and search for lower states of the perfect supercell, in the DFT code (128 atoms): 97 s on 32 vCPUs (AMD EPYC).", "r²SCAN relaxation and search for lower states, in the DFT code (128 atoms): 556 s on 32 vCPUs (AMD EPYC).", "RPBE relaxation and search for lower states of the perfect supercell, in the DFT code (128 atoms): 63 s on 32 vCPUs (AMD EPYC).", "RPBE relaxation and search for lower states, in the DFT code (128 atoms): 295 s on 32 vCPUs (AMD EPYC)."]}